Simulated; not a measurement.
{"formula": "Y3Rh4Ge4", "space_group": "Immm", "property": "optical response and colour of a metal", "method": {"name": "r²SCAN", "program": "dft", "known_error": "In our tests on 21 metals, its reflectance near 633 nm missed the measured one by 4 percentage points in the median, but by 19 to 28 in copper, TiN and AuAl₂, and in an earlier test by 38 in VN."}, "notes": ["The spectrum is that of independent particles, without local fields or spin–orbit coupling. The free electrons' damping isn't calculated, but taken as 0.1 eV. The transitions between bands are smeared by 0.1 eV, and their lifetimes, which would smooth peaks and dips, are left out.", "A reflectance is a flat surface's at normal incidence, and the colour is that of its mirror reflection in daylight. They and ε are means over polarisations. The film is free-standing and has that mean ε, and the sunlight is AM1.5G. The sphere is far smaller than the wavelength, and a value for a range is a mean over photon energy.", "The lowest plasmon is taken as the first energy at which ε₁ rises through zero with an ε₂ under 2, or under 5 if that zero is sharp. The strongest peak of energy loss can lie far higher. Over 8 eV ε₁ often grazes zero, so the plasmon can be many eV wide, and another zero could have counted. Its energy hasn't been tested against measurement."], "values": {"unscreened_plasma_energy_of_free_electrons_eV": 3.21, "least_unscreened_plasma_energy_over_polarisations_eV": 2.36, "polarisation_of_plasmon_and_onset": "along a", "lowest_plasmon_eV": 15.6, "interband_onset_eV": null, "reflectance_percent": {"450 nm": 42, "550 nm": 49, "633 nm": 56, "650 nm": 58}, "permittivity_at_633_nm": {"ε1": -4.4, "ε2": 15}, "interband_ε2": {"0.5 eV": 73, "0.75 eV": 46, "1 eV": 40, "1.25 eV": 32, "1.5 eV": 21, "2 eV": 14, "3 eV": 9.1, "5 eV": 7.7}, "plasmonic_quality_−ε1/ε2_at_633_nm": 0.3, "colour_CIELAB": {"L*": 76, "a*": 3, "b*": 9, "C*": 10}, "sunlight_absorbed_by_an_opaque_piece_percent": 43, "daylight_through_a_10_nm_film_percent": 35, "width_of_hyperbolic_range_eV": 0.0, "absorption_of_a_small_sphere_in_water_um2_per_um3": {"400 to 700 nm": 22, "700 to 1350 nm": 5.2}, "mean_interband_ε2_from_800_to_2500_nm": 40}, "structure": {"cell": {"a": 3.992, "b": 4.173, "c": 24.86}, "sites": [["Y", "2a", 0, 0, 0], ["Y", "4j", 0.5, 0, 0.3559], ["Rh", "4i", 0, 0, 0.2507], ["Rh", "4j", 0.5, 0, 0.0982], ["Ge", "4i", 0, 0, 0.4508], ["Ge", "4j", 0.5, 0, 0.1956]], "relaxed_in": "r²SCAN", "starting_structure": "a guess, made by putting other elements into another crystal's structure, and relaxing or resizing it with learned potentials"}, "ground_state": {"method": "r²SCAN", "program": "dft", "energy_above_hull_meV_per_atom": 27, "magnetic_order": "none"}, "notes_on_the_results": {"notes": ["The free electrons' plasma energy is 3.21 eV (3.7 along a, 3.4 along b and 2.4 along c). The plasmon is given for light polarised along a, where the crystal conducts best. That polarisation's ε₁ first rises through zero at 0.83 eV, but with an ε₂ of 22 that is too damped to count as a plasmon. The lowest zero that is sharp, or has little loss, is the plasmon at 15.60 eV.", "For light polarised along a, the ε₂ of the transitions between bands is already over 1 at 0.3 eV, the lowest energy that is looked at, so no onset is given. A clear window, in which it stays under 1 just above the plasmon, is looked for only where the plasmon lies under 5 eV.", "At 633 nm, depending on the polarisation, it reflects 53% along a, 56% along b and 60% along c, a contrast of 7 points.", "The absorption of a small sphere of it in water has no strong, clear peak between 0.5 and 5 eV, but rises to 52 μm² per μm³ by 5 eV. The sphere's plasmon needs ε₁ near −3.5 and a small ε₂.", "From 6.45 eV to 7.06 eV, ε₁ is negative for one polarisation and positive for another, and that is the widest of several such stretches. But to count as hyperbolic it has to be larger in size than ε₂ in both, and no such range is 0.05 eV wide. Within that stretch it comes nearest at 6.72 eV, where ε is 0.39 + 5.7i along a, −0.52 + 6.6i along b and −0.84 + 5.3i along c."]}, "run_times": {"this_property": ["r²SCAN single point with independent-particle optics (11 atoms, 288 k-points, 178 bands, k·p interpolation between the k-points): 4.2 min on 4 vCPUs (Intel Xeon)."]}}